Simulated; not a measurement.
{"formula": "BaCrSi4O10", "space_group": "P4/ncc", "property": "Raman spectrum", "method": {"name": "harmonic modes at Γ, from force constants by displacements in r²SCAN+U, and Raman tensors by perturbation theory in PBEsol, with Placzek's formula for a powder's areas at 532 nm and 300 K, off resonance", "program": "The DFT code, with our own scripts for the modes, their symmetries and their areas", "known_error": "In our tests on 11 magnets with a gap, ten of them with a U, half of 62 measured Raman lines were met within 1.2%, and nine in ten within 3.8%."}, "notes": ["Strongest means of largest area. Widths aren't calculated, and a narrow line may stand taller.", "At third order the DFT code takes a magnet only in a GGA without a U, whose gap is usually far too narrow, and the response may then be several times too large. So the lines' areas, the permittivity and any longitudinal frequency are unsettled, and nothing that rests on them counts as a value.", "Only a few kinds of bond are examined in naming a mode's motion, so it may also stretch others.", "Scattering by magnons is left out.", "The remaining notes are on the crystal's structure and ground state.", "In our tests on oxides, the gap in r²SCAN with a U missed measured ones by 0.5 eV on average, and was about as often too wide as too narrow.", "r²SCAN+U can choose the wrong magnetic order, or give one to a crystal that really has none."], "caution": "Some of these results are doubtful; see the notes after them.", "values": {"lines_allowed_by_symmetry": 59, "strongest_line_cm-1": null, "strongest_line_percent_of_area": null, "strongest_line_efficiency_1e-9_per_cm_per_sr": null, "total_efficiency_1e-9_per_cm_per_sr": null, "lines": [{"frequency_cm-1": 30, "symmetry": "Eg", "area_percent_of_strongest": null, "kinetic_energy_and_motion": "O 45%, Si 25%, Ba 21%"}, {"frequency_cm-1": 35, "symmetry": "B2g", "area_percent_of_strongest": null, "kinetic_energy_and_motion": "O 98%"}, {"frequency_cm-1": 61, "symmetry": "Eg", "area_percent_of_strongest": null, "kinetic_energy_and_motion": "Ba 45%, O 38%, Si 17%"}, {"frequency_cm-1": 64, "symmetry": "B1g", "area_percent_of_strongest": null, "kinetic_energy_and_motion": "O 54%, Ba 36%"}, {"frequency_cm-1": 86, "symmetry": "Eg", "area_percent_of_strongest": null, "kinetic_energy_and_motion": "O 42%, Ba 41%"}, {"frequency_cm-1": 95, "symmetry": "B2g", "area_percent_of_strongest": null, "kinetic_energy_and_motion": "Ba 83%"}, {"frequency_cm-1": 96, "symmetry": "Eg", "area_percent_of_strongest": null, "kinetic_energy_and_motion": "O 79%"}, {"frequency_cm-1": 100, "symmetry": "Eg", "area_percent_of_strongest": null, "kinetic_energy_and_motion": "Ba 66%, O 17%"}, {"frequency_cm-1": 107, "symmetry": "A1g", "area_percent_of_strongest": null, "kinetic_energy_and_motion": "O 62%, Si 27%"}, {"frequency_cm-1": 112, "symmetry": "B1g", "area_percent_of_strongest": null, "kinetic_energy_and_motion": "O 62%, Ba 34%"}, {"frequency_cm-1": 126, "symmetry": "B1g", "area_percent_of_strongest": null, "kinetic_energy_and_motion": "O 59%, Ba 29%"}, {"frequency_cm-1": 137, "symmetry": "B2g", "area_percent_of_strongest": null, "kinetic_energy_and_motion": "O 77%, Ba 15%"}, {"frequency_cm-1": 138, "symmetry": "Eg", "area_percent_of_strongest": null, "kinetic_energy_and_motion": "O 44%, Cr 21%, Si 19%"}, {"frequency_cm-1": 144, "symmetry": "A1g", "area_percent_of_strongest": null, "kinetic_energy_and_motion": "Cr 85%"}, {"frequency_cm-1": 233, "symmetry": "B1g", "area_percent_of_strongest": null, "kinetic_energy_and_motion": "O 52%, Si 48%"}, {"frequency_cm-1": 235, "symmetry": "A1g", "area_percent_of_strongest": null, "kinetic_energy_and_motion": "O 97%"}, {"frequency_cm-1": 242, "symmetry": "Eg", "area_percent_of_strongest": null, "kinetic_energy_and_motion": "O 61%, Cr 25%"}, {"frequency_cm-1": 258, "symmetry": "Eg", "area_percent_of_strongest": null, "kinetic_energy_and_motion": "O 53%, Cr 35%"}, {"frequency_cm-1": 288, "symmetry": "Eg", "area_percent_of_strongest": null, "kinetic_energy_and_motion": "O 93%"}, {"frequency_cm-1": 306, "symmetry": "Eg", "area_percent_of_strongest": null, "kinetic_energy_and_motion": "O 78%, Cr 16%"}, {"frequency_cm-1": 310, "symmetry": "Eg", "area_percent_of_strongest": null, "kinetic_energy_and_motion": "O 89%"}, {"frequency_cm-1": 311, "symmetry": "B2g", "area_percent_of_strongest": null, "kinetic_energy_and_motion": "O 91%"}, {"frequency_cm-1": 315, "symmetry": "B1g", "area_percent_of_strongest": null, "kinetic_energy_and_motion": "O 96%"}, {"frequency_cm-1": 336, "symmetry": "B2g", "area_percent_of_strongest": null, "kinetic_energy_and_motion": "Si 57%, O 42%"}, {"frequency_cm-1": 336, "symmetry": "Eg", "area_percent_of_strongest": null, "kinetic_energy_and_motion": "O 81%"}, {"frequency_cm-1": 341, "symmetry": "A1g", "area_percent_of_strongest": null, "kinetic_energy_and_motion": "O 89%"}, {"frequency_cm-1": 364, "symmetry": "B1g", "area_percent_of_strongest": null, "kinetic_energy_and_motion": "O 85%, Si 15%"}, {"frequency_cm-1": 371, "symmetry": "A1g", "area_percent_of_strongest": null, "kinetic_energy_and_motion": "O 72%, Si 27%"}, {"frequency_cm-1": 383, "symmetry": "B1g", "area_percent_of_strongest": null, "kinetic_energy_and_motion": "O 65%, Si 35%"}, {"frequency_cm-1": 388, "symmetry": "Eg", "area_percent_of_strongest": null, "kinetic_energy_and_motion": "O 75%"}, {"frequency_cm-1": 403, "symmetry": "B2g", "area_percent_of_strongest": null, "kinetic_energy_and_motion": "O 88%"}, {"frequency_cm-1": 410, "symmetry": "B2g", "area_percent_of_strongest": null, "kinetic_energy_and_motion": "O 99%"}, {"frequency_cm-1": 412, "symmetry": "Eg", "area_percent_of_strongest": null, "kinetic_energy_and_motion": "O 78%, Si 15%"}, {"frequency_cm-1": 417, "symmetry": "A1g", "area_percent_of_strongest": null, "kinetic_energy_and_motion": "O 64%, Si 36%"}, {"frequency_cm-1": 427, "symmetry": "Eg", "area_percent_of_strongest": null, "kinetic_energy_and_motion": "O 71%, Si 25%"}, {"frequency_cm-1": 451, "symmetry": "A1g", "area_percent_of_strongest": null, "kinetic_energy_and_motion": "O 92%"}, {"frequency_cm-1": 464, "symmetry": "B1g", "area_percent_of_strongest": null, "kinetic_energy_and_motion": "O 72%, Si 28%"}, {"frequency_cm-1": 467, "symmetry": "Eg", "area_percent_of_strongest": null, "kinetic_energy_and_motion": "O 57%, Si 31%"}, {"frequency_cm-1": 529, "symmetry": "Eg", "area_percent_of_strongest": null, "kinetic_energy_and_motion": "O 57%, Si 25%, Cr 18%"}, {"frequency_cm-1": 554, "symmetry": "A1g", "area_percent_of_strongest": null, "kinetic_energy_and_motion": "O 58%, Si 42%"}, {"frequency_cm-1": 595, "symmetry": "Eg", "area_percent_of_strongest": null, "kinetic_energy_and_motion": "Si 58%, O 35%"}, {"frequency_cm-1": 654, "symmetry": "Eg", "area_percent_of_strongest": null, "kinetic_energy_and_motion": "Si 71%, O 28%"}, {"frequency_cm-1": 660, "symmetry": "B2g", "area_percent_of_strongest": null, "kinetic_energy_and_motion": "Si 75%, O 25%"}, {"frequency_cm-1": 751, "symmetry": "Eg", "area_percent_of_strongest": null, "kinetic_energy_and_motion": "Si 88%"}, {"frequency_cm-1": 752, "symmetry": "B1g", "area_percent_of_strongest": null, "kinetic_energy_and_motion": "Si 85%; stretches Si–O"}, {"frequency_cm-1": 765, "symmetry": "B2g", "area_percent_of_strongest": null, "kinetic_energy_and_motion": "Si 83%, O 17%; stretches Si–O"}, {"frequency_cm-1": 777, "symmetry": "A1g", "area_percent_of_strongest": null, "kinetic_energy_and_motion": "Si 84%, O 16%"}, {"frequency_cm-1": 990, "symmetry": "B1g", "area_percent_of_strongest": null, "kinetic_energy_and_motion": "O 73%, Si 27%; stretches Si–O"}, {"frequency_cm-1": 1006, "symmetry": "Eg", "area_percent_of_strongest": null, "kinetic_energy_and_motion": "O 64%, Si 36%; stretches Si–O"}, {"frequency_cm-1": 1012, "symmetry": "B2g", "area_percent_of_strongest": null, "kinetic_energy_and_motion": "O 61%, Si 39%; stretches Si–O"}, {"frequency_cm-1": 1018, "symmetry": "Eg", "area_percent_of_strongest": null, "kinetic_energy_and_motion": "O 60%, Si 40%; stretches Si–O"}, {"frequency_cm-1": 1031, "symmetry": "A1g", "area_percent_of_strongest": null, "kinetic_energy_and_motion": "O 79%, Si 21%; stretches Si–O"}, {"frequency_cm-1": 1059, "symmetry": "Eg", "area_percent_of_strongest": null, "kinetic_energy_and_motion": "O 80%, Si 20%; stretches Si–O"}, {"frequency_cm-1": 1062, "symmetry": "B1g", "area_percent_of_strongest": null, "kinetic_energy_and_motion": "O 82%, Si 18%; stretches Si–O"}, {"frequency_cm-1": 1092, "symmetry": "A1g", "area_percent_of_strongest": null, "kinetic_energy_and_motion": "O 61%, Si 39%; stretches Si–O"}, {"frequency_cm-1": 1115, "symmetry": "Eg", "area_percent_of_strongest": null, "kinetic_energy_and_motion": "O 81%, Si 19%; stretches Si–O"}, {"frequency_cm-1": 1117, "symmetry": "B2g", "area_percent_of_strongest": null, "kinetic_energy_and_motion": "O 85%; stretches Si–O"}, {"frequency_cm-1": 1155, "symmetry": "B1g", "area_percent_of_strongest": null, "kinetic_energy_and_motion": "O 85%; stretches Si–O"}, {"frequency_cm-1": 1176, "symmetry": "Eg", "area_percent_of_strongest": null, "kinetic_energy_and_motion": "O 83%, Si 17%; stretches Si–O"}], "optical_modes_by_where_symmetry_allows_them": {"Raman": "11A1g + 12B1g + 11B2g + 25Eg", "infrared": "12A2u + 24Eu", "neither Raman nor infrared": "12A1u + 12A2g + 11B1u + 10B2u"}, "mean_electronic_permittivity_in_PBEsol": null}, "structure": {"origin_choice": 2, "cell": {"a": 7.546, "c": 16.19}, "sites": [["Ba", "4b", 0.75, 0.25, 0], ["Cr", "4c", 0.25, 0.25, 0.0924], ["Si", "16g", 0.0174, 0.0664, 0.3456], ["O", "8f", 0.5285, 0.4715, 0.25], ["O", "16g", 0.0035, 0.2206, 0.8631], ["O", "16g", 0.0235, 0.1139, 0.0903]], "relaxed_in": "r²SCAN+U (U = 1 eV on Cr)", "starting_structure": "a measured one from the Crystallography Open Database"}, "ground_state": {"method": "r²SCAN+U", "program": "dft", "energy_above_hull_meV_per_atom": 6, "magnetic_order": "antiferromagnetic", "kind_of_order_is_decided_in_this_method": false}, "notes_on_the_results": {"notes": ["Those differ slightly, which adds to the error of any difference between the runs, and can by itself fail a check.", "Its lines under 50 cm⁻¹ aren't counted among the strongest, in the shares or in the efficiencies. They lie close to the laser's own line, and their areas go nearly as the inverse square of an unsure frequency. As calculated, and in percent of the strongest line above 50 cm⁻¹, those areas are 13 at 30 and under 1 at 35 cm⁻¹.", "By the unsettled areas, the line of largest area above 50 cm⁻¹, at 1092 cm⁻¹ and of symmetry A1g, has an efficiency of 57.1 × 10⁻⁹ per cm and steradian, and 32% of the area of all the lines above 50 cm⁻¹. Together, they have 180 × 10⁻⁹ per cm and steradian.", "In the vibration at 1092 cm⁻¹, with the largest move of an atom taken as 0.1 Å, the first-order changes of length include −0.04 to +0.16 Å for Si–O (1.59 to 1.64 Å long, and changing most at 1.59) and −0.08 Å for Cr–O (1.99 Å long).", "For the three strongest lines above 50 cm⁻¹ by the unsettled areas, the sites with at least 15% of the kinetic energy are: O3 (59%) and Si (39%) in the A1g line at 1092 cm⁻¹; Si (36%), O2 (31%) and O3 (28%) in the A1g line at 417 cm⁻¹; O3 (23%), Cr (21%), Si (19%) and Ba (16%) in the Eg line at 138 cm⁻¹. An element's sites are numbered in the structure's order.", "With a least direct gap of only 1.73 eV in PBEsol, the Raman strengths are rough, and in our test a gap of 1.2 eV gave ZnO the wrong strongest line. They grow fast as a gap narrows, so any error in the gap shows in them, and a laser of 2.33 eV that is near the real gap, or above it, gives other strengths, by resonance.", "In its harmonic spectrum, by frozen waves, a mode at Γ or on the zone's boundary is too soft, beside the calculation's noise, to be sure of its frequency or that it's real.", "The remaining notes are on the crystal's structure and ground state.", "The magnetic order is undecided, since the lowest states are too close to rank with confidence.", "The gap depends on the order: in r²SCAN+U and on the same k-points, another state, with a net moment of 4.0 μB per formula unit, has a gap that is 0.21 eV narrower."]}, "run_times": {"this_property": ["r²SCAN+U finite-difference Γ-point phonons with their ground state (64 atoms, 18 k-points, spin-polarised): 28 min on 16 vCPUs (AMD EPYC).", "PBEsol single point (64 atoms, 18 k-points, spin-polarised): 25 s on 16 vCPUs (Intel Xeon).", "PBEsol DFPT Raman tensors and χ⁽²⁾ with their ground state (64 atoms, 18 k-points, 32-point k-mesh for the field's response in a reduced basis, spin-polarised): 32 min on 32 vCPUs (Intel Xeon).", "PBEsol single point, 2 runs (64 atoms, spin-polarised): 77 s (18 k-points) and 3.0 min (75 k-points) on 16 vCPUs (Intel Xeon).", "PBEsol single point with band energies, 2 runs (64 atoms, 75 k-points, spin-polarised): 3.2 min (bands at 3 k-points) and 3.7 min (bands at 15 k-points) on 16 vCPUs (Intel Xeon).", "Together these used 28 vCPU-hours."]}}